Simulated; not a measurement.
{"formula": "BaZrO3", "space_group": "Pm-3m", "property": "the electronic and static permittivities, Born charges and optical vibrations at Γ", "method": {"name": "the dielectric response, starting from the crystal as relaxed in PBE+D3", "program": "our DFT code", "run_in": "PBE+D3", "as_run": ["Our DFT code calculated the response to a field and the vibrations at Γ by perturbation theory in PBE+D3, for the relaxed crystal."], "by_quantity": ["birefringence: PBE+D3, of the electrons alone, at long wavelengths; in size", "refractive index: PBE+D3, of the electrons alone, at long wavelengths"], "in_general": "Perturbation theory gives the electronic permittivity and, except in most magnets, the Born charges. Where it can't take the ground state's functional, another stands in. Harmonic vibrations give the ions' part. Against measurements, r²SCAN's electronic permittivity was typically 5% off (HSE06's 2%), at worst 31% high or 66% low, and the top frequency 3%. Across 120 crystals, r²SCAN's static permittivity was typically 4% off below 20, and 21% above. Our DFT code gives the electrons' response and force constants. A repeat uses VASP. Our own scripts take slopes where runs give only forces or Berry phases, impose symmetry and sum rules, find the modes, and apply Gonze and Lee's formulas."}, "notes": ["Our DFT code calculated the response to a field and the vibrations at Γ by perturbation theory in PBE+D3, for the relaxed crystal."], "values": {"electronic_permittivity": 4.86, "static_permittivity": 68.7, "refractive_index": 2.206, "birefringence": 0, "lowest_optical_vibration_at_Γ_in_cm⁻¹": 94, "highest_vibration_at_Γ_without_the_longitudinal_shift_in_cm⁻¹": 492, "highest_vibration_at_Γ_with_the_longitudinal_shift_in_cm⁻¹": 682}, "structure": {"cell": {"a": 4.203}, "sites": [["Ba", "1a", 0, 0, 0], ["Zr", "1b", 0.5, 0.5, 0.5], ["O", "3c", 0, 0.5, 0.5]], "relaxed_in": "PBE+D3", "starting_structure": "a measured one from the Crystallography Open Database"}, "notes_on_the_results": {"notes": ["Electronic permittivity ε∞, with the ions held: 4.86. Well below the gap and above the vibrations, the mean gives a refractive index of 2.206.", "Born charges in e, as means over directions: Ba +2.75, Zr +6.11, O −2.95 (principal values −4.84, −2.01 and −2.01).", "Static permittivity, with the ions free and the cell held: 68.7. Of the 63.9 that the ions add to the mean, 41.4 comes from the vibration at 94 cm⁻¹ (kinetic energy 47% O and 43% Ba) and 20.2 from that at 186 cm⁻¹ (56% Zr and 37% O). The polar vibrations' mean frequency, weighted by what each adds and taken over inverse squares, is 110 cm⁻¹.", "Optical vibrations at Γ, without the longitudinal shift, in cm⁻¹: 94* (×3), 183 (×3), 186* (×3), 492* (×3). Those marked * are infrared-active. The lowest one's kinetic energy is 47% O and 43% Ba, and the highest one's 99% O. With the field that a long polar wave brings, the highest frequency in any direction is 682 cm⁻¹, and that vibration's kinetic energy is 87% O and 12% Zr."]}, "run_times": {"this_calculation": ["Our DFT code, PBE+D3 DFPT Γ-point phonons, permittivity and Born charges with their ground state (5 atoms, 128 k-points, 128-point k-mesh for the field's response in a reduced basis): 84 s on 4 vCPUs (Intel Xeon)."]}}